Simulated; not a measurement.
{"reaction": "InCl2(OEt) → InHCl2 + MeCHO", "what": "β-Hydride elimination from OEt in dichloro(ethoxo)indium, in the gas", "ligands": {"OEt": "ethoxo"}, "about": "Each species is calculated as one uncharged molecule in vacuum, in its lowest form found, whatever its form in a real solid, liquid or vapour. Molecules are chosen to fill series, and some have never been made.", "series": ["β-Hydride elimination from OEt in MCl2(OEt), in the gas", "β-Hydride elimination from X in InCl2X, in the gas", "β-Hydride elimination from OEt in In(OEt)Z2, in the gas"], "method": {"program": "The DFT code, in Gaussian basis sets, with all electrons and scalar relativity (X2C).", "structures": "Shapes, conformers and spins were searched with the learned potential OrbMol-v2. The lowest few of each spin were then relaxed in PBE0-D3(BJ), which also gave the harmonic vibrations. That used x2c-TZVPPall on C and H, and the energies' basis on other atoms.", "energies": "Single points on those structures, each with a search for lower electronic states, in x2c-TZVPPall (quadruple zeta from K on) with added diffuse functions, and with no counterpoise correction. Open shells are unrestricted, and so is a singlet where that lowers it. Each species has the spin that is lowest in ωB97M-V, which is the main method. ωB97M(2) is a double hybrid.", "CCSD(T)": "On restricted Hartree–Fock orbitals, in x2c-TZVPPall, plus MP2's change on going to x2c-QZVPPall with added diffuse functions. Hf to Hg instead have cc-pwCVTZ-PP and cc-pwCVQZ-PP, with core potentials. The valence is correlated, with any shells just under it, and the rest is frozen. It isn't extrapolated to a complete basis.", "thermal_terms": "An ideal gas at 1 bar, of rigid rotors with PBE0-D3(BJ)'s unscaled harmonic vibrations. The entropy of modes under about 100 cm⁻¹ is damped by Grimme's formula. Only one conformer counts, so entropies and free energies of floppy molecules are rough. All the methods share these terms, and the spin–orbit shift.", "charges_and_bond_orders": "Intrinsic charges and spin populations come from the DFT code's own form of intrinsic atomic orbitals, and bond orders are Wiberg–Mayer indices in similar orbitals.", "spin_orbit_coupling": "Its shift is that of self-consistent two-component PBE0, in a triple-zeta basis with spin–orbit core potentials on heavy atoms. A light degenerate radical has its first-order lowering instead, and a free F, Cl or Br atom has its hydride's shift plus that lowering (an atom's from the DFT code's built-in PBE atom)."}, "check_against_measurements": "This kind of step is unchecked, as the check had no such case. On 16 measured enthalpies of reductive elimination (of H2, CH4, SiH4 or a halogen, mostly from groups 13 and 14), ωB97M-V is off by a mean of 11 kJ/mol (3.7%), and passes the marks that were set beforehand.", "check_of_the_search": "Of 139 random reactions that were searched again, with 2.5 times the effort and other random starts, 0 of 263 species and 2 of 32 saddles came out over 4 kJ/mol lower. The largest fall in a barrier was 41 kJ/mol (13%). The reaction enthalpies moved by a mean of 0.1 kJ/mol (0.04%). That leaves out 1 whose repeat hadn't ended.", "products_less_reactants": {"enthalpy_at_298_K_kJ_per_mol": {"ωB97M-V": 69.1, "PBE0-D3(BJ)": 76.1, "r²SCAN-D4": 77.2, "ωB97M(2)": 75.3, "CCSD(T)": 76.1}, "agreement": "The 5 values agree on its sign. They span 8 kJ/mol, or 12% of ωB97M-V's.", "its_parts_kJ_per_mol": {"ωB97M-V electronic energy": 89.7, "spin–orbit shift": -0.2, "PBE0-D3(BJ) zero-point energy": -21.8, "heating to 298 K": 1.4}, "PBE0-D3(BJ)_entropy_at_298_K_J_per_mol_K": 163, "ωB97M-V_Gibbs_energy_at_1_bar_kJ_per_mol": {"298 K": 20, "500 K": -16, "700 K": -52}, "D3(BJ)_dispersion's_part_of_PBE0's_value_kJ_per_mol": 9.1}, "barrier": {"path": "One step, in the reactant's spin, in which a hydrogen moves from the ligand's β carbon to the centre, through a four-membered ring. No other mechanism was searched, and one may be faster.", "search": "It's the lowest found in 16 tries with the learned potential OrbMol-v2, refined in PBE0-D3(BJ). It was followed downhill to both sides in PBE0-D3(BJ) too.", "check_against_measurements": "This reaction counts as unchecked, as the check had too few cases like it. A check on 9 measured activation energies (of β-hydride elimination from alkyls of B, Al and Ga, and of the decay of SiH4, Si2H6 and GeH4) missed its marks, as only 5 gave a saddle in PBE0. With ωB97M-V added for such saddles, 9 of the same cases give one, and ωB97M-V is off by a mean of 10 kJ/mol (6.3%), and most on Si2H6, whose saddle lies under its products. Its changes between like molecules are 83% off, and too few are clear for a verdict.", "from_the_separate_reactants_to_the_saddle_without_tunnelling": {"enthalpy_at_298_K_kJ_per_mol": {"ωB97M-V": 116.4, "PBE0-D3(BJ)": 114.1, "r²SCAN-D4": 106.4, "ωB97M(2)": 120.4, "CCSD(T)": 122.2}, "agreement": "The 5 values agree on its sign. They span 16 kJ/mol, or 14% of ωB97M-V's.", "its_parts_kJ_per_mol": {"ωB97M-V electronic energy": 133.7, "spin–orbit shift": 0.0, "PBE0-D3(BJ) zero-point energy": -16.4, "heating to 298 K": -0.9}, "PBE0-D3(BJ)_entropy_at_298_K_J_per_mol_K": -7, "ωB97M-V_Gibbs_energy_at_1_bar_kJ_per_mol": {"298 K": 118, "500 K": 119, "700 K": 118}, "D3(BJ)_dispersion's_part_of_PBE0's_value_kJ_per_mol": -0.4}, "saddle_in_PBE0-D3(BJ)": {"imaginary_wavenumber_cm⁻¹": 727, "breaking": [{"bond": "C–H", "length_Å": 1.639, "order": 0.34}, {"bond": "In–O", "length_Å": 2.158, "order": 0.37}], "forming": [{"bond": "In–H", "length_Å": 1.854, "order": 0.46}], "moving_hydrogen's_intrinsic_charge_e": -0.15, "centre's_intrinsic_charge_e": 1.04, "atoms_Å": "In 0.000 0.000 0.000; Cl -2.139 -0.851 -0.046; Cl 0.721 1.768 1.291; C 3.037 -0.441 -1.757; C 1.568 -0.690 -1.818; O 0.756 0.291 -2.000; H 3.262 0.443 -1.162; H 3.357 -0.248 -2.787; H 3.579 -1.308 -1.383; H 1.273 -1.682 -2.187; H 1.354 -1.234 -0.287"}}, "rates": {"method": "Transition-state theory for this one path, with no tunnelling or recrossing. It's capped where the step or its reverse would outrun the collisions of hard spheres 5 Å across. It's the forward rate alone, in the high-pressure limit, so a small molecule at a reactor's pressure can be far slower, and a surface far faster. The rates aren't checked against measurements, and an error of 10 kJ/mol changes one 8-fold at 300 °C. The methods share their entropies, whose error can be tenfold too, and isn't in the spread.", "200 °C": {"log10_of_the_rate_per_s": {"ωB97M-V": -0.1, "PBE0-D3(BJ)": 0.2, "r²SCAN-D4": 1.0, "ωB97M(2)": -0.5, "CCSD(T)": -0.7}, "spread_across_methods_in_powers_of_ten": 1.7, "in_ωB97M-V": {"set_by": "the saddle", "ΔH_kJ_per_mol": 116, "log10_of_the_prefactor_of_exp(−ΔH/RT)_per_s": 12.7}}, "300 °C": {"log10_of_the_rate_per_s": {"ωB97M-V": 2.3, "PBE0-D3(BJ)": 2.5, "r²SCAN-D4": 3.2, "ωB97M(2)": 1.9, "CCSD(T)": 1.7}, "spread_across_methods_in_powers_of_ten": 1.4, "in_ωB97M-V": {"set_by": "the saddle", "ΔH_kJ_per_mol": 116, "log10_of_the_prefactor_of_exp(−ΔH/RT)_per_s": 12.9}}, "400 °C": {"log10_of_the_rate_per_s": {"ωB97M-V": 4.0, "PBE0-D3(BJ)": 4.1, "r²SCAN-D4": 4.7, "ωB97M(2)": 3.6, "CCSD(T)": 3.5}, "spread_across_methods_in_powers_of_ten": 1.2, "in_ωB97M-V": {"set_by": "the saddle", "ΔH_kJ_per_mol": 116, "log10_of_the_prefactor_of_exp(−ΔH/RT)_per_s": 13.0}}}, "species": [{"species": "InCl2(OEt)", "name": "dichloro(ethoxo)indium", "formula": "C2H5Cl2InO", "spin": "singlet", "starts_relaxed": {"by the learned potential": 32, "by DFT, until clearly higher": 2}, "in_PBE0-D3(BJ)": {"bonds_to_the_centre": [{"ligand": "Cl", "count": 1, "distances_Å": {"In–Cl": 2.294}, "bond_order": 0.94, "relaxed_force_constant_N_per_m": 230, "ligand's_intrinsic_charge_e": -0.34}, {"ligand": "Cl", "count": 1, "distances_Å": {"In–Cl": 2.312}, "bond_order": 0.89, "relaxed_force_constant_N_per_m": 213, "ligand's_intrinsic_charge_e": -0.37}, {"ligand": "OEt", "count": 1, "distances_Å": {"In–O": 1.961}, "bond_order": 0.8, "relaxed_force_constant_N_per_m": 311, "ligand's_intrinsic_charge_e": -0.42}], "angles_degrees": {"Cl–In–Cl": [120], "Cl–In–O": [119, 120]}, "centre's_charge_e": {"intrinsic": 1.13, "Bader": 1.69}, "dipole_moment_D": 1.85, "highest_filled_level_eV": -8.25, "orbital_gap_eV": 5.77, "zero_point_energy_kJ_per_mol": 189.0, "entropy_at_298_K_J_per_mol_K": 411, "strongest_harmonic_infrared_bands_[cm⁻¹,km/mol]": [[389, 75], [560, 53], [1098, 75], [1120, 104], [3008, 53]], "atoms_Å": "In 0.000 0.000 0.000; Cl -2.088 0.870 -0.382; Cl 1.088 0.422 1.996; C 3.141 -0.375 -1.405; C 2.201 -1.539 -1.190; O 0.842 -1.171 -1.329; H 3.003 0.386 -0.629; H 2.967 0.084 -2.379; H 4.183 -0.700 -1.356; H 2.382 -2.311 -1.946; H 2.392 -1.998 -0.212"}}, {"species": "InHCl2", "name": "dichlorohydridoindium", "formula": "HCl2In", "spin": "singlet", "starts_relaxed": {"by the learned potential": 16, "by DFT, until clearly higher": 3}, "in_PBE0-D3(BJ)": {"bonds_to_the_centre": [{"ligand": "H", "count": 1, "distances_Å": {"In–H": 1.695}, "bond_order": 0.89, "relaxed_force_constant_N_per_m": 211, "ligand's_intrinsic_charge_e": -0.16}, {"ligand": "Cl", "count": 2, "distances_Å": {"In–Cl": 2.314}, "bond_order": 0.92, "relaxed_force_constant_N_per_m": 215, "ligand's_intrinsic_charge_e": -0.38}], "angles_degrees": {"Cl–In–Cl": [112], "Cl–In–H": [124]}, "centre's_charge_e": {"intrinsic": 0.91, "Bader": 1.44}, "dipole_moment_D": 2.55, "highest_filled_level_eV": -8.94, "orbital_gap_eV": 6.95, "zero_point_energy_kJ_per_mol": 21.4, "entropy_at_298_K_J_per_mol_K": 312, "strongest_harmonic_infrared_bands_[cm⁻¹,km/mol]": [[360, 161], [378, 42], [465, 40], [1901, 87]], "atoms_Å": "In 0.000 0.000 0.000; H -1.133 -0.720 -1.036; Cl 2.252 -0.532 0.026; Cl -0.516 1.632 1.557"}}, {"species": "MeCHO", "name": "acetaldehyde", "formula": "C2H4O", "smiles": "CC=O", "spin": "singlet"}], "run_times": ["search over shapes, conformers and spins, with the learned potential OrbMol-v2, 3 runs (4 to 11 atoms): 15 to 51 s each on 4 vCPUs (AMD EPYC).", "PBE0-D3(BJ) relaxations and vibrations, in the DFT code, 3 runs (4 to 11 atoms): 23 to 301 s each on 4 vCPUs (AMD EPYC).", "single points in four functionals, with PBE0's charges and bond orders, in the DFT code, 4 runs (4 to 11 atoms): 18 to 131 s each on 4 vCPUs (AMD EPYC).", "PBE0 single points without and with spin–orbit coupling, in the DFT code, 4 runs (4 to 11 atoms): 4 to 19 s each on 4 vCPUs (AMD EPYC).", "CCSD(T) in a triple-zeta basis, and MP2 in a quadruple-zeta one, in the DFT code, 2 runs (11 atoms): 70 to 87 s each on 16 vCPUs (AMD EPYC).", "CCSD(T) in a triple-zeta basis, and MP2 in a quadruple-zeta one, in the DFT code (4 atoms): 13 s on 8 vCPUs (AMD EPYC).", "CCSD(T) in a triple-zeta basis, and MP2 in a quadruple-zeta one, in the DFT code (7 atoms): 10 s on 4 vCPUs (AMD EPYC).", "search for the saddle point, with the learned potential OrbMol-v2 (11 atoms): 163 s on 4 vCPUs (AMD EPYC).", "PBE0-D3(BJ) saddle search and vibrations, in the DFT code (11 atoms): 770 s on 4 vCPUs (AMD EPYC)."]}